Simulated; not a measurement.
{"formula": "RbEuS2", "space_group": "R-3m", "property": "Bader charges", "method": {"name": "r²SCAN+rVV10, with Bader's analysis of the density", "program": "our DFT code", "known_error": "In our tests on over 100 crystals, our DFT code's and VASP's mean charges of an element differed by 0.01 e in the median, and by about 0.3 e at most, in perchlorates, where our DFT code's match a calculation with all the electrons."}, "notes": ["A Bader charge is not an oxidation state: in a salt it's usually smaller, and in an alloy it also counts how the atoms share the space.", "Our own script averages the atoms' charges, and gives any maximum of the density on a bond between two like atoms of a non-metal or metalloid to those atoms.", "Electrons between the atoms, as in an electride, count as an atom's unless the density has a maximum there.", "The remaining notes are on the crystal's structure and ground state.", "r²SCAN can make the volume of a compound of divalent Eu 5% too small. It also binds trivalent Eu too weakly, by about 0.6 eV for each Eu atom beyond its usual error, in our test against measurement."], "caution": "The crystal's structure or ground state is in some doubt; see the notes after the results.", "structure": {"cell": {"a": 4.186, "c": 22.537}, "sites": [["Rb", "3a", 0, 0, 0], ["Eu", "3b", 0, 0, 0.5], ["S", "6c", 0, 0, 0.2315]], "relaxed_in": "r²SCAN+rVV10", "starting_structure": "a measured one from the Crystallography Open Database"}, "values": {"mean_charges_e": {"Rb": 0.8, "Eu": 1.77, "S": -1.28}, "mean_basin_volumes_Å3": {"Rb": 27.9, "Eu": 18.1, "S": 34.0}}, "ground_state": {"method": "r²SCAN+rVV10", "program": "our DFT code", "energy_above_hull_meV_per_atom": 28, "magnetic_order": "ferromagnetic", "kind_of_order_is_decided_in_this_method": false}, "notes_on_the_results": {"notes": ["The remaining notes are on the crystal's structure and ground state.", "Its Eu has a moment of about 6 μB, which marks it as trivalent, or nearly so. The real trivalent ion has no moment in its ground state, since its orbital moment, which is left out here, cancels its spin. r²SCAN+rVV10 also puts its one empty majority-spin 4f level at or just above the Fermi level, which closes any real gap or makes it far too narrow.", "The magnetic order is undecided, since the lowest states are too close to rank with confidence.", "r²SCAN puts europium's filled 4f states too high, which often closes a gap, and then makes its magnetic order unreliable. In that functional the crystal's electrons nearly fill whole bands, so the real one may well be a semiconductor.", "r²SCAN+rVV10 can choose the wrong magnetic order in a metal."]}, "run_times": {"this_property": ["Our DFT code, r²SCAN+rVV10 single point with Bader charges (4 atoms, 2,048 k-points, spin-polarised): 24 s on 16 vCPUs (AMD EPYC)."]}}